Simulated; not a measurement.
{"formula": "MgCoPt2", "space_group": "P4/mmm", "property": "magnetic ground state among collinear orders", "method": {"name": "r²SCAN", "program": "dft", "known_error": "On metals of V to Ni other than oxides and halides in our tests, it told rightly whether a magnet has a net moment or is an antiferromagnet in 82 of 96, made strong magnets' net moments 14% too large on average, and gave moments to 13 of 22 that have no magnetic order. Its competing phases and elements may have used any of our builds. Put on one zero, their energies agreed within 0.13 meV per atom in nine of ten, but about one magnetic run in fifty ended in another state."}, "notes": ["The moments are spins alone, and a site's is that within a sphere whose radius is about 0.4 of its atom's shortest bond.", "The values with spin–orbit coupling rest on a further run, with no atom moved and the spins started along c. All the others leave it out.", "Moments that are too large can reverse the polarisation's sign, as they do in iron.", "r²SCAN puts the magnetic metals Cr, Fe and Co too low in energy beside many of their compounds, so one that has been made can seem unstable, most of all where that element is among its competing phases.", "In our tests r²SCAN made most magnetic metals' net moments too large, a few by over half. A weak moment can be several times too large, and even a large one may not be real."], "caution": "Some of these results are doubtful; see the notes after them.", "structure": {"cell": {"a": 2.827, "c": 7.245}, "sites": [["Mg", "1a", 0, 0, 0], ["Co", "1b", 0, 0, 0.5], ["Pt", "2h", 0.5, 0.5, 0.2628]], "relaxed_in": "r²SCAN", "starting_structure": "a calculated one from the Alexandria database"}, "values": {"magnetic_order": "ferromagnetic", "kind_of_order_is_decided_in_this_method": true, "net_moment_μB_per_formula_unit": 2.49, "magnetisation_T": 0.5, "site_moments_μB": {"Co": 2.24, "Pt": 0.2}, "spin_polarisation_at_fermi_level_percent": -30, "with_spin_orbit": {"sizes_of_spin_moments_μB": {"Co": 2.23, "Pt": 0.2}, "net_spin_moment_μB_per_formula_unit": 2.49}, "without_it_on_the_same_k_points": {"sizes_of_spin_moments_μB": {"Co": 2.24, "Pt": 0.2}, "net_spin_moment_μB_per_formula_unit": 2.5}, "list_of_orders": [{"order": "parallel spins", "energy_meV_per_magnetic_atom": 0}, {"order": "spins opposed in none of the Co–Co pairs at 2.82 Å and all at 7.28 Å", "energy_meV_per_magnetic_atom": 10.3}, {"order": "spins opposed in 1/4 of the Co–Co pairs at 2.82 Å and all at 7.28 Å", "energy_meV_per_magnetic_atom": 66}, {"order": "spins opposed in half of the Co–Co pairs at 2.82 Å and all at 7.28 Å", "energy_meV_per_magnetic_atom": 66}, {"order": "spins opposed in all of the Co–Co pairs at 2.82 Å and all at 7.28 Å", "energy_meV_per_magnetic_atom": 67}]}, "ground_state": {"method": "r²SCAN", "program": "dft", "energy_above_hull_meV_per_atom": 68}, "notes_on_the_results": {"notes": ["By their coarse meshes of k-points, the list's energies can be several meV off.", "The polarisation is averaged over about 0.1 eV, and is negative since it favours the minority spin.", "This is the lowest state found from ten collinear starts. The list's distances and energies, per Co, are from rougher runs with fewer k-points, on the structure relaxed from parallel spins. With the two compared states relaxed and with the full k-points, the best other state lies 9.0 meV per Co higher. The list leaves out further states, from +71 up.", "The search for the ground state has two passes, and its times and messages cover both. That descent is used where it ends clearly lower. The competing phases had no such descent, so a magnetic one may have a lower state too, which would raise the crystal against it. Other runs, those with parallel spins too, may have ended in higher fillings of the orbitals with no warning, so the differences between the magnetic orders can be off either way.", "The filling of the orbitals can lower the symmetry, and so split sites and k-points that would be equivalent. The space group, polarity and names of k-points here are those of the structure with any slight distortion averaged out."]}}